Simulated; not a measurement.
{"formula": "BiFeO4", "space_group": "I4_1md", "property": "phonon spectrum", "method": {"name": "harmonic phonons by finite displacements in r²SCAN+U", "program": "The DFT code for the forces and phonopy 4.13 for the interpolation, with our own scripts for the force constants and sums", "known_error": "In our tests of r²SCAN on magnetic insulators, mostly with a U, the highest optical frequency at Γ, without any longitudinal shift, was typically 1% from the measured one and at worst 35% (17 crystals), and the entropy, which lacks the spins' part, up to 22% too low (4)."}, "notes": ["The force constants are from frozen waves at 4 distinct wavevectors, on a superlattice that is at least 11 Å across.", "The sums over the modes are given whether or not the crystal survives to each temperature, and leave out anharmonicity, thermal expansion and the spins' part.", "An instability between the calculated wavevectors could be missed, as could a weak one to a uniform strain.", "The Debye temperature is that of a Debye spectrum with the same mean frequency, and can lie far from the usual one, which rests on the sound waves.", "The dispersion's lines are in the reciprocal axes of the conventional cell, and run from Γ up to the wave that doubles the primitive cell. A point with * is interpolated, which is least sure for the lowest branches, and can make a real mode imaginary. Without the LO–TO splitting, its longitudinal modes may be too low at ζ = 0, and any interpolated point is less sure.", "Wavevectors q are in the reciprocal axes of the conventional cell.", "The vibrations are calculated without spin–orbit coupling, which can shift them with such heavy atoms.", "The remaining notes are on the crystal's structure and ground state.", "In our tests on oxides, the gap in r²SCAN with a U missed measured ones by 0.5 eV on average, and was about as often too wide as too narrow.", "r²SCAN+U can choose the wrong magnetic order, or give one to a crystal that really has none."], "caution": "Some of these results are doubtful; see the notes after them.", "structure": {"cell": {"a": 6.758, "c": 6.381}, "sites": [["Bi", "4a", 0, 0, 0], ["Fe", "4a", 0, 0, 0.4835], ["O", "8b", 0, 0.3015, 0.5004], ["O", "8b", 0, 0.3111, 0.9858]], "relaxed_in": "r²SCAN+U (U = 2.5 eV on Fe)", "starting_structure": "a calculated one from the Open Quantum Materials Database"}, "values": {"has_imaginary_modes": false, "highest_frequency_cm-1": 689, "optical_frequencies_at_gamma_cm-1": [89, 89, 102, 121, 172, 172, 209, 209, 211, 217, 234, 234, 251, 251, 296, 309, 341, 382, 408, 408, 440, 464, 471, 471, 498, 498, 498, 531, 531, 572, 635, 635, 683], "frequencies_at_zone_boundary_cm-1": {"q = (0, 0, 1)": [61, 61, 100, 100, 126, 126, 163, 163, 207, 207, 226, 226, 240, 240, 249, 249, 294, 294, 305, 305, 413, 413, 438, 438, 460, 460, 500, 500, 526, 526, 534, 534, 612, 612, 681, 681], "q = (1/2, 0, 1/2)": [62, 100, 103, 117, 137, 153, 158, 172, 177, 200, 203, 217, 226, 230, 239, 253, 264, 291, 292, 300, 401, 426, 431, 442, 453, 462, 490, 503, 509, 529, 557, 580, 606, 630, 655, 675], "q = (1/2, 1/2, 0)": [87, 87, 105, 105, 131, 131, 146, 146, 188, 188, 211, 211, 225, 225, 244, 244, 312, 312, 317, 317, 390, 390, 434, 434, 455, 455, 480, 480, 536, 536, 573, 573, 604, 604, 674, 674]}, "dispersion_cm-1": {"(ζ, 0, 0)": {"ζ = 0": [0, 0, 0, 89, 89, 102, 121, 172, 172, 209, 209, 211, 217, 234, 234, 251, 251, 296, 309, 341, 382, 408, 408, 440, 464, 471, 471, 498, 499, 499, 531, 531, 572, 635, 635, 683], "ζ = 1/2*": [45, 56, 107, 107, 112, 138, 150, 161, 162, 199, 217, 225, 230, 232, 245, 253, 291, 296, 315, 327, 381, 409, 425, 431, 453, 467, 479, 497, 515, 531, 536, 571, 601, 620, 646, 689], "ζ = 1": [61, 61, 100, 100, 126, 126, 163, 163, 207, 207, 226, 226, 240, 240, 249, 249, 294, 294, 305, 305, 413, 413, 438, 438, 460, 460, 500, 500, 526, 526, 534, 534, 612, 612, 681, 681]}, "(ζ, ζ, 0)": {"ζ = 0": [0, 0, 0, 89, 89, 102, 121, 172, 172, 209, 209, 211, 217, 234, 234, 251, 251, 296, 309, 341, 382, 408, 408, 440, 464, 471, 471, 498, 499, 499, 531, 531, 572, 635, 635, 683], "ζ = 1/4*": [40, 76, 81, 105, 106, 115, 128, 158, 159, 212, 214, 221, 229, 236, 238, 241, 278, 306, 313, 334, 379, 402, 420, 435, 446, 470, 486, 486, 528, 534, 534, 537, 594, 629, 635, 688], "ζ = 1/2": [87, 87, 105, 105, 131, 131, 146, 146, 188, 188, 211, 211, 225, 225, 244, 244, 312, 312, 317, 317, 390, 390, 434, 434, 455, 455, 480, 480, 536, 536, 573, 573, 604, 604, 674, 674]}, "(0, 0, ζ)": {"ζ = 0": [0, 0, 0, 89, 89, 102, 121, 172, 172, 209, 209, 211, 217, 234, 234, 251, 251, 296, 309, 341, 382, 408, 408, 440, 464, 471, 471, 498, 499, 499, 531, 531, 572, 635, 635, 683], "ζ = 1/2*": [65, 65, 110, 110, 152, 160, 164, 167, 167, 211, 211, 218, 220, 220, 222, 266, 269, 271, 271, 314, 420, 420, 444, 455, 455, 470, 499, 507, 511, 511, 529, 529, 593, 631, 661, 681], "ζ = 1": [61, 61, 100, 100, 126, 126, 163, 163, 207, 207, 226, 226, 240, 240, 249, 249, 294, 294, 305, 305, 413, 413, 438, 438, 460, 460, 500, 500, 526, 526, 534, 534, 612, 612, 681, 681]}}, "density_of_states": {"bin_width_cm-1": 40, "percent_of_modes": [0, 3, 9, 8, 7, 13, 6, 8, 1, 2, 7, 9, 5, 8, 3, 5, 4, 2]}, "mean_frequency_cm-1": 338, "mean_frequency_by_element_cm-1": {"Bi": 153, "Fe": 228, "O": 412}, "debye_temperature_of_the_mean_frequency_K": 649, "widest_gap_cm-1": 37, "branch_groups": [{"branches": 20, "range_cm-1": [0, 341], "kinetic_energy_percent": {"O": 44, "Bi": 28, "Fe": 28}}, {"branches": 16, "range_cm-1": [378, 689], "kinetic_energy_percent": {"O": 96}}], "zero_point_energy_meV_per_atom": 62.9, "vibrational_free_energy_meV_per_atom": {"50 K": 63, "100 K": 61, "200 K": 52, "298 K": 35, "600 K": -54, "1000 K": -228}, "vibrational_entropy_J_per_K_mol_atoms": {"50 K": 1.3, "100 K": 4.9, "200 K": 13.1, "298 K": 20.2, "600 K": 35.4, "1000 K": 47.6}, "isochoric_heat_capacity_J_per_K_mol_atoms": {"50 K": 2.9, "100 K": 8.1, "200 K": 15.6, "298 K": 19.5, "600 K": 23.3, "1000 K": 24.3}, "isochoric_specific_heat_at_298_K_J_per_g_K": 0.356, "mean_on_site_force_constant_N_per_m": {"Bi": 430, "Fe": 201, "O": 185}, "rms_displacement_along_one_axis_at_298_K_Å": {"Bi": 0.062, "Fe": 0.072, "O": 0.084}, "rms_displacement_along_one_axis_at_0_K_Å": {"Bi": 0.027, "Fe": 0.04, "O": 0.057}, "rms_displacement_by_axis_at_298_K_Å": {"Bi": {"c": 0.06, "perpendicular to c": 0.063}, "Fe": {"c": 0.065, "perpendicular to c": 0.075}, "O": {"c": 0.075, "perpendicular to c": 0.089}}}, "ground_state": {"method": "r²SCAN+U", "program": "dft", "energy_above_hull_meV_per_atom": 43, "magnetic_order": "antiferromagnetic"}, "notes_on_the_results": {"notes": ["With so small a gap the electrons are smeared by 0.15 eV, as a metal's are, which can put some of them across it.", "The band gap in r²SCAN+U is too small for Born charges, so the LO–TO splitting is left out near Γ, and the top of each band of modes may be too low. So may the highest frequency, and any gap between the bands may be too wide or not be real.", "The zone's boundary is listed only where a wave doubles the cell. The softest mode there has 84% of its kinetic energy on Bi, and moves the atoms mostly perpendicular to c. Bi moves furthest.", "The forces are those of its calculated antiferromagnetic order at 0 K."]}, "run_times": {"this_property": ["r²SCAN+U single point, 50 runs (spin-polarised): from 24 s (12 atoms, 8×8×8 k-mesh) to 2.6 min (24 atoms, 256 k-points) on 16 vCPUs (AMD EPYC), summing to 68 min.", "phonopy, phonon spectrum and thermal properties from given force constants (12 atoms): 2 s on 4 vCPUs (AMD EPYC).", "phonopy, phonon density of states from given force constants (12 atoms): 2 s on 4 vCPUs (AMD EPYC).", "phonopy, phonon dispersion from given force constants (12 atoms): 2 s on 4 vCPUs (AMD EPYC).", "Together these used 18 vCPU-hours."]}}